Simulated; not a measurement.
{"formula": "Eu3Rh", "space_group": "Pnma", "property": "orbital make-up of the electronic states", "method": {"name": "r²SCAN, with Löwdin's projections of the states", "program": "our DFT code", "known_error": "In our tests on 61 crystals, our DFT code and VASP agreed within 0.05 eV on a centre and 1 point on a share nine times in ten, but another choice of orbitals often changes a share by 10 to 60% of itself, and typically moves a centre by 0.1 eV, or by 0.3 for an early metal's d and 0.7 for a metal's p."}, "notes": ["Our DFT code projects the states on free atoms' orbitals, made orthogonal by Löwdin's method, and our own script averages over energy, so counts and shares are approximate.", "A shell's centre is the mean energy of the middle 80% of its filled states, over all its element's atoms, and its marks are the means around their 10% and 90% points. Its count includes its share of the bonds, so a formally empty shell has one too.", "Energies are from the Fermi level, and states are counted down to −12 eV, or −17 for Eu 5d. A shell may have gaps between its marks, so its centre is a mean and needn't be a level. Weight in a distant band can pull a mark far out, and the centre too.", "Densities of states are of both spins, and are converged to about 5%, except beside narrow peaks and in dips. Those at the Fermi level are averaged over about 0.1 eV, so beside a steep edge they take in its tail.", "The rest of the states lies in shells that aren't named, such as most elements' outer s, or in no orbital, as between the atoms. Most metals' empty p shells aren't projected on, so their neighbours' counts and shares take in part of that weight.", "The d shell of Eu is wide enough to take in part of the neighbours' states, so its weight in the filled states and at the Fermi level can be too high.", "These states are calculated without spin–orbit coupling, which would split Eu 4f.", "The remaining notes are on the crystal's structure and ground state.", "r²SCAN puts Eu's filled 4f levels too high, which narrows the gap of a compound of divalent Eu or closes it, and its volume can be 5% too small.", "r²SCAN can choose the wrong magnetic order in a metal."], "values": {"filled_shells": {"Eu 5d": {"electrons_per_atom": 1.5, "centre_eV": -1.5, "lower_mark_eV": -2.6, "upper_mark_eV": -0.3}, "Eu 4f": {"electrons_per_atom": 6.8, "centre_eV": -0.41, "lower_mark_eV": -0.6, "upper_mark_eV": -0.3}, "Rh 4d": {"electrons_per_atom": 8.4, "centre_eV": -2.09, "lower_mark_eV": -2.5, "upper_mark_eV": -1.5}}, "states_at_the_fermi_level_per_eV_per_atom": 0.91, "mean_states_per_eV_per_atom_in_ranges_from_the_fermi_level": {"−1.5 to 0 eV": 3.95, "−0.3 to 0 eV": 3.71, "0 to 0.3 eV": 0.73, "0 to 1.5 eV": 0.98}, "shares_at_the_fermi_level_percent": {"Eu 5d": 43, "Eu 4f": 35, "Rh 4d": 8, "the rest": 14}, "states_at_the_fermi_level_per_eV_per_atom_of_its_element": {"Eu 5d": 0.52, "Eu 4f": 0.42, "Rh 4d": 0.29}}, "structure": {"cell": {"a": 7.673, "b": 9.713, "c": 6.621}, "sites": [["Eu", "4c", 0.0435, 0.25, 0.1429], ["Eu", "8d", 0.1715, 0.0672, 0.6642], ["Rh", "4c", 0.3805, 0.25, 0.9588]], "relaxed_in": "r²SCAN", "starting_structure": "a calculated one from the Materials Project"}, "ground_state": {"method": "r²SCAN", "program": "our DFT code", "energy_above_hull_meV_per_atom": 0, "magnetic_order": "ferromagnetic"}, "notes_on_the_results": {"notes": ["Within 1.5 eV of the Fermi level the density of states, per eV and atom and averaged over about 0.1 eV, is highest (14.93) at −0.40 eV. It stays above half of that from −0.58 to −0.23 eV. Within 1.5 eV of the Fermi level it is lowest (0.30) at −1.10 eV."]}, "run_times": {"this_property": ["Our DFT code, r²SCAN single point with density of states (16 atoms, 120 k-points, 630-point k-mesh for the density of states, spin-polarised): 4.3 min on 16 vCPUs (AMD EPYC)."]}}